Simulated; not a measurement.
{"formula": "ZrPtGe", "space_group": "F-43m", "property": "effective masses", "method": {"name": "r²SCAN without spin–orbit coupling or phonons, as the bare bands' conductivity masses, averaged over each edge's carriers at 300 K", "program": "The DFT code and BoltzTraP2 26.3.1", "known_error": "In our tests against HSE06 with spin–orbit coupling, r²SCAN's mean masses were 8% off for the electrons of 12 semiconductors and 13% off for the holes of nine, which were mostly too light."}, "notes": ["The distance to the next band is the least at one k-point, among the states within 0.1 eV of the edge.", "Spin–orbit coupling on its heavy atoms can change the masses markedly.", "Spin–orbit coupling splits a degenerate valence top, and in our tests on nine cubic crystals made the holes' density-of-states mass 1.8 times lighter.", "The remaining notes are on the crystal's structure and ground state.", "In an intermetallic compound, boride, carbide or silicide of a transition metal, the gap in r²SCAN can be too wide as well as too narrow.", "With spin–orbit coupling a gap in r²SCAN is usually too narrow, so it needn't be nearer the real one than the gap without."], "values": {"electron_mass_mₑ": 1.1, "electron_density_of_states_mass_mₑ": 2.4, "effective_density_of_conduction_states_at_300_K_per_cm3": 9.5e+19, "conduction_bottom_at": "X", "distance_to_the_next_conduction_band_eV": 0.42, "hole_mass_mₑ": 0.69, "hole_density_of_states_mass_mₑ": 2.5, "effective_density_of_valence_states_at_300_K_per_cm3": 9.7e+19, "valence_top_at": "Γ", "distance_to_the_next_valence_band_eV": 0.0}, "structure": {"cell": {"a": 6.17}, "sites": [["Zr", "4a", 0, 0, 0], ["Pt", "4c", 0.25, 0.25, 0.25], ["Ge", "4b", 0.5, 0.5, 0.5]], "relaxed_in": "r²SCAN", "starting_structure": "a calculated one from the Alexandria database"}, "ground_state": {"method": "r²SCAN", "program": "dft", "energy_above_hull_meV_per_atom": 0, "magnetic_order": "none"}, "notes_on_the_results": {"notes": ["Three bands meet at the valence top, to within 5 meV."]}, "run_times": {"this_property": ["r²SCAN single point with band energies, 7 runs (3 atoms, 6×6×6 k-mesh): from 4 s (bands at 1 k-point) to 10 s (bands at 320 k-points) on 4 vCPUs (AMD EPYC), summing to 47 s.", "BoltzTraP2, band interpolation and Boltzmann transport (3 atoms, 5 bands, 658 irreducible k-points): 53 s on 4 vCPUs (AMD EPYC).", "Together these used 6.7 vCPU-minutes."]}}